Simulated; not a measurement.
{"material": "Pt₃Sn(111) on Sc₂Si₂O₇(111) (thortveitite structure)", "family": "metal films on oxides and halides", "design": {"metal": "Pt3Sn(111)", "substrate": "Sc2Si2O7(111)"}, "interface": "Pt₃Sn(111) on Sc₂Si₂O₇(111) (thortveitite structure)", "metal_structure": "L1₂", "model": "A clean film on a clean face, at 0 K. It is strained to a common cell with at least six of its atoms to a layer, and never to a smaller one or a multiple of that, even where the two lattices match, so it usually meets the face at many different sites. The work of adhesion is the work to part them, or twice the metal's surface energy if that is less. The contact angle follows from it by the Young–Dupré equation.", "method": "r²SCAN+rVV10 with PAW at 450 eV, in the DFT code. The learned potential PET-MAD searched for the face's reconstruction and the film's placing, and DFT relaxed the lowest that it found, with the ceramic's lower half held and the film's outer layers rigid. There is no dipole correction. Each material's crystal and surface energy, and an insulator's band edges, were calculated once beforehand, and aren't among this design's timed runs.", "check_against_measurements": {"summary": "The work of adhesion was compared with published wetting, mostly read at second hand (Harding 1970, Ogino 1973, Li 1992, Gladkikh 2015, and others). Nearly all is of liquid drops, whose works were divided by 0.78, the median ratio of the liquids' measured tensions to the calculated surface energies. On 46 pairs, changes were 0.73 J/m² off, against 0.84 for predicting none, but changes of substrate alone were no better than predicting none, and Fe, Co and Ni on silica came out about 1 J/m² too low. So the least change is supported only for a change of metal. A single contact angle, fitted to all pairs, does better, at 0.60. Pairs that reacted in the laboratory were left out, though some are allowed here, such as Ti on MgO. The angle was not scored, and the height and the barrier are unchecked. Three pairs that were found later, on Y₂O₃ and BaTiO₃, were missed by 0.4 to 0.6 J/m², and leave those figures nearly as they are. Only 16 of the listed crystals were compared, so the rest are unchecked, as are films of Sb, Bi and compounds.", "properties": {"work of adhesion": {"bar": "missed, with an error in a change of 0.73 J/m² where at most 0.45 was allowed, and 73% of signs right where 80% were needed", "least_change_taken_as_resolved": "0.8 J/m²"}}, "failed": {"a work of adhesion's change between two substrates": "an error in a change of 0.68 J/m², against a bar of 0.45 and 0.60 for predicting no change"}}, "warnings": ["To fit the cell, the film is strained by over 7% in one direction, far more than a thick film would hold. The work to part is that strained film's, while the metal's surface energy, which sets the contact angle and caps the work of adhesion, is the unstrained one.", "The film is perfectly ordered, and none of its elements is let gather at a face. Its contact angle is only formal."], "work_of_adhesion_J_per_m2": 0.82, "work_to_part_J_per_m2": 0.82, "work_to_part_before_sides_relax_J_per_m2": 1.07, "work_to_part_by_PET_MAD_J_per_m2": 0.38, "given_back_as_sides_relax_J_per_m2": {"film": 0.07, "ceramic": 0.17}, "contact_angle_degrees": 121, "metal_surface_energy_J_per_m2": 1.71, "ceramic_surface_energy_mean_of_both_faces_J_per_m2": 1.45, "first_layer_above_highest_ceramic_atom_angstrom": 2.33, "first_layer_to_nearest_ceramic_atom": {"Pt–O": {"least_angstrom": 2.27, "mean_angstrom": 3.28, "film_atoms": 9, "film_atoms_near_the_least": 1, "near_means_within_angstrom": 0.35}, "Pt–Sc": {"least_angstrom": 2.78, "mean_angstrom": 3.77, "film_atoms": 9, "film_atoms_near_the_least": 2, "near_means_within_angstrom": 0.35}, "Pt–Si": {"least_angstrom": 3.36, "mean_angstrom": 4.06, "film_atoms": 9, "film_atoms_near_the_least": 2, "near_means_within_angstrom": 0.35}, "Sn–O": {"least_angstrom": 2.17, "mean_angstrom": 2.62, "film_atoms": 3, "film_atoms_near_the_least": 2, "near_means_within_angstrom": 0.35}, "Sn–Sc": {"least_angstrom": 3.33, "mean_angstrom": 3.64, "film_atoms": 3, "film_atoms_near_the_least": 2, "near_means_within_angstrom": 0.35}, "Sn–Si": {"least_angstrom": 3.46, "mean_angstrom": 3.6, "film_atoms": 3, "film_atoms_near_the_least": 2, "near_means_within_angstrom": 0.35}}, "in_the_top_angstrom_of_a_cell_of_the_bare_face": "4 O, 1 Sc and 1 Si", "area_angstrom2": 80.3, "film_principal_strains": [0.038, -0.0734], "angle_as_laid_between_film_shortest_in_plane_bond_and_face_shortest_repeat_degrees": 0.0, "k_mesh": [5, 2, 1], "electron_barrier_with_HSE06_edges_eV": 2.65, "ceramic_HSE06_gap_on_its_mesh_eV": 6.42, "barrier_range_over_the_middle_atoms_eV": 0.47, "barrier_definition": "The bulk's HSE06 conduction edge, lined up on the electrostatic potential at the slab's middle atoms, less the slab's r²SCAN+rVV10 Fermi level. The range is the span of those atoms' line-ups. That span is between single sites of a thin, relaxed slab, and isn't the mean's error. In 173 test designs the innermost atoms alone moved the mean by at most about 0.25 eV.", "bulk_HSE06_and_r2SCAN_edges_seconds_on_16_CPUs": 15, "crystals": ["Sc₂Si₂O₇ is indexed in C2/m, with a = 6.503 Å, b = 8.477 Å, c = 4.677 Å, β = 102.8°, as DFT relaxed it. It started from the Crystallography Open Database's entry 1528085, which PET-MAD relaxed first.", "Pt₃Sn is indexed in Pm-3m, with a = 4.010 Å, as DFT relaxed it. It started from the Crystallography Open Database's entry 1523555, which PET-MAD relaxed first."], "structure_relaxed_by_PET_MAD": {"cell_angstrom": [[5.342, 0.0, 0.0], [-1.511, 15.04, 0.0], [0.0, 0.0, 28.854]], "elements": ["O", "O", "O", "O", "Sc", "Sc", "Si", "Si", "O", "O", "O", "O", "O", "O", "Si", "Si", "Sc", "Sc", "O", "O", "O", "O", "O", "O", "O", "O", "Sc", "Sc", "Si", "Si", "O", "O", "O", "O", "O", "O", "Si", "Si", "Sc", "Sc", "O", "O", "O", "O", "O", "O", "O", "O", "Sc", "Sc", "Si", "Si", "O", "O", "O", "O", "O", "O", "Si", "Si", "Sc", "Sc", "O", "O", "O", "O", "Pt", "Pt", "Pt", "Pt", "Pt", "Pt", "Pt", "Pt", "Pt", "Sn", "Sn", "Sn", "Pt", "Pt", "Pt", "Pt", "Pt", "Pt", "Pt", "Pt", "Pt", "Sn", "Sn", "Sn", "Pt", "Pt", "Pt", "Pt", "Pt", "Pt", "Pt", "Pt", "Pt", "Sn", "Sn", "Sn", "Pt", "Pt", "Pt", "Pt", "Pt", "Pt", "Pt", "Pt", "Pt", "Sn", "Sn", "Sn"], "positions_angstrom": [[1.073, 7.024, 5.5], [0.318, 14.544, 5.5], [0.232, 3.63, 5.749], [-0.524, 11.15, 5.749], [1.671, 4.913, 6.073], [0.916, 12.433, 6.073], [2.969, 0.264, 6.412], [2.214, 7.785, 6.412], [3.117, 6.454, 6.745], [2.362, 13.975, 6.745], [4.245, 1.321, 6.229], [3.49, 8.841, 6.229], [3.025, 3.629, 6.473], [2.27, 11.149, 6.473], [4.458, 2.968, 6.692], [3.702, 10.488, 6.692], [-0.407, 7.149, 7.118], [-1.162, 14.669, 7.118], [1.961, 0.955, 7.489], [1.205, 8.476, 7.489], [0.692, 5.547, 7.778], [-0.064, 13.067, 7.778], [4.944, 2.961, 8.274], [4.188, 10.481, 8.274], [5.195, 0.275, 9.023], [4.439, 7.796, 9.023], [1.249, 1.953, 9.075], [0.494, 9.473, 9.075], [1.313, 5.262, 9.255], [0.558, 12.782, 9.255], [2.206, 3.898, 9.331], [1.45, 11.418, 9.331], [2.259, 6.495, 9.672], [1.504, 14.016, 9.672], [3.101, 1.533, 10.05], [2.335, 9.062, 10.086], [3.988, 0.173, 10.106], [3.228, 7.705, 10.111], [4.0, 3.407, 10.131], [3.246, 10.952, 10.117], [0.045, 5.099, 10.278], [-0.71, 12.646, 10.286], [0.341, 2.384, 11.031], [-0.437, 9.962, 10.965], [3.806, 7.372, 11.61], [3.058, 14.865, 11.599], [3.312, 4.438, 11.765], [2.557, 11.955, 11.795], [-0.427, 5.776, 12.132], [-1.17, 13.264, 12.178], [0.922, 2.359, 12.566], [-0.069, 9.958, 12.568], [2.404, 1.806, 12.742], [1.286, 9.201, 12.887], [1.028, 3.982, 13.056], [0.237, 11.582, 13.021], [1.415, 6.39, 12.624], [0.669, 13.965, 12.638], [2.289, 5.037, 12.868], [1.541, 12.593, 12.887], [3.536, 0.432, 13.404], [2.686, 8.053, 13.424], [5.294, 1.53, 13.592], [4.052, 9.467, 13.469], [3.479, 5.692, 13.83], [2.7, 13.242, 13.881], [5.104, 8.094, 16.397], [0.493, 18.125, 16.406], [2.387, 12.941, 16.12], [3.964, 10.641, 16.398], [4.872, 20.678, 16.427], [1.727, 15.59, 16.249], [2.438, 8.162, 16.274], [3.131, 18.364, 16.526], [5.079, 13.501, 16.469], [1.22, 10.56, 16.088], [2.173, 20.782, 15.985], [4.342, 16.019, 15.74], [2.627, 9.784, 18.692], [3.517, 19.863, 18.78], [0.463, 14.852, 18.752], [1.468, 12.299, 18.598], [3.727, 7.249, 18.723], [4.503, 17.268, 18.734], [5.324, 9.776, 18.711], [0.867, 19.75, 18.706], [3.157, 14.716, 18.564], [4.113, 12.216, 18.631], [1.087, 7.261, 18.65], [1.854, 17.2, 18.634], [5.514, 11.391, 21.039], [0.946, 21.418, 21.039], [3.23, 16.405, 21.039], [1.315, 8.885, 21.039], [2.088, 18.912, 21.039], [4.372, 13.898, 21.039], [2.843, 11.391, 21.039], [3.617, 21.418, 21.039], [0.559, 16.405, 21.039], [3.986, 8.885, 21.039], [4.759, 18.912, 21.039], [1.701, 13.898, 21.039], [5.256, 8.049, 23.354], [0.688, 18.076, 23.354], [2.972, 13.062, 23.354], [4.114, 10.556, 23.354], [4.888, 20.583, 23.354], [1.83, 15.569, 23.354], [2.586, 8.049, 23.354], [3.359, 18.076, 23.354], [5.643, 13.062, 23.354], [1.444, 10.556, 23.354], [2.217, 20.583, 23.354], [4.501, 15.569, 23.354]]}, "structure_relaxed_by_DFT": {"cell_angstrom": [[5.342, 0.0, 0.0], [-1.511, 15.04, 0.0], [0.0, 0.0, 28.854]], "elements": ["O", "O", "O", "O", "Sc", "Sc", "Si", "Si", "O", "O", "O", "O", "O", "O", "Si", "Si", "Sc", "Sc", "O", "O", "O", "O", "O", "O", "O", "O", "Sc", "Sc", "Si", "Si", "O", "O", "O", "O", "O", "O", "Si", "Si", "Sc", "Sc", "O", "O", "O", "O", "O", "O", "O", "O", "Sc", "Sc", "Si", "Si", "O", "O", "O", "O", "O", "O", "Si", "Si", "Sc", "Sc", "O", "O", "O", "O", "Pt", "Pt", "Pt", "Pt", "Pt", "Pt", "Pt", "Pt", "Pt", "Sn", "Sn", "Sn", "Pt", "Pt", "Pt", "Pt", "Pt", "Pt", "Pt", "Pt", "Pt", "Sn", "Sn", "Sn", "Pt", "Pt", "Pt", "Pt", "Pt", "Pt", "Pt", "Pt", "Pt", "Sn", "Sn", "Sn", "Pt", "Pt", "Pt", "Pt", "Pt", "Pt", "Pt", "Pt", "Pt", "Sn", "Sn", "Sn"], "positions_angstrom": [[1.073, 7.024, 5.5], [0.318, 14.544, 5.5], [0.232, 3.63, 5.749], [-0.524, 11.15, 5.749], [1.671, 4.913, 6.073], [0.916, 12.433, 6.073], [2.969, 0.264, 6.412], [2.214, 7.785, 6.412], [3.117, 6.454, 6.745], [2.362, 13.975, 6.745], [4.245, 1.321, 6.229], [3.49, 8.841, 6.229], [3.025, 3.629, 6.473], [2.27, 11.149, 6.473], [4.458, 2.968, 6.692], [3.702, 10.488, 6.692], [-0.407, 7.149, 7.118], [-1.162, 14.669, 7.118], [1.961, 0.955, 7.489], [1.205, 8.476, 7.489], [0.692, 5.547, 7.778], [-0.064, 13.067, 7.778], [4.944, 2.961, 8.274], [4.188, 10.481, 8.274], [5.195, 0.275, 9.023], [4.439, 7.796, 9.023], [1.249, 1.953, 9.075], [0.494, 9.473, 9.075], [1.313, 5.262, 9.255], [0.558, 12.782, 9.255], [2.206, 3.898, 9.331], [1.45, 11.418, 9.331], [2.259, 6.495, 9.672], [1.504, 14.016, 9.672], [3.105, 1.537, 10.024], [2.335, 9.066, 10.074], [3.986, 0.176, 10.101], [3.226, 7.708, 10.112], [4.005, 3.41, 10.146], [3.247, 10.962, 10.127], [0.038, 5.104, 10.267], [-0.717, 12.649, 10.273], [0.348, 2.385, 11.014], [-0.442, 9.966, 10.95], [3.818, 7.389, 11.603], [3.072, 14.87, 11.579], [3.328, 4.444, 11.76], [2.566, 11.964, 11.783], [-0.417, 5.793, 12.138], [-1.156, 13.28, 12.178], [0.953, 2.358, 12.538], [-0.092, 9.967, 12.556], [2.449, 1.828, 12.671], [1.239, 9.17, 12.869], [1.036, 3.98, 13.035], [0.247, 11.59, 12.997], [1.436, 6.386, 12.582], [0.686, 13.976, 12.602], [2.302, 5.037, 12.861], [1.551, 12.605, 12.87], [3.561, 0.454, 13.382], [2.668, 8.055, 13.411], [5.351, 1.507, 13.562], [3.994, 9.53, 13.441], [3.495, 5.71, 13.81], [2.721, 13.268, 13.847], [5.071, 8.008, 16.272], [0.531, 18.102, 16.311], [2.457, 12.958, 16.085], [3.962, 10.534, 16.245], [4.868, 20.64, 16.3], [1.752, 15.584, 16.15], [2.375, 8.144, 16.196], [3.148, 18.324, 16.381], [5.142, 13.509, 16.401], [1.221, 10.585, 16.116], [2.154, 20.746, 15.97], [4.38, 15.991, 15.708], [2.627, 9.782, 18.614], [3.487, 19.844, 18.668], [0.497, 14.856, 18.68], [1.447, 12.303, 18.521], [3.68, 7.248, 18.622], [4.487, 17.257, 18.625], [5.318, 9.71, 18.61], [0.837, 19.708, 18.616], [3.2, 14.69, 18.438], [4.108, 12.161, 18.496], [1.049, 7.2, 18.563], [1.864, 17.191, 18.554], [5.493, 11.423, 20.95], [0.925, 21.45, 20.95], [3.209, 16.437, 20.95], [1.293, 8.916, 20.951], [2.067, 18.943, 20.951], [4.351, 13.93, 20.951], [2.822, 11.423, 20.951], [3.596, 21.45, 20.951], [0.538, 16.437, 20.951], [3.964, 8.916, 20.951], [4.738, 18.943, 20.951], [1.68, 13.93, 20.951], [5.235, 8.081, 23.265], [0.667, 18.108, 23.265], [2.951, 13.094, 23.265], [4.093, 10.588, 23.266], [4.866, 20.615, 23.266], [1.809, 15.601, 23.266], [2.564, 8.081, 23.266], [3.338, 18.108, 23.266], [5.622, 13.094, 23.266], [1.422, 10.588, 23.266], [2.196, 20.615, 23.266], [4.48, 15.601, 23.266]]}, "run_times": ["search of a film's placings with PET-MAD (114 atoms): 116 s on 16 vCPUs (AMD EPYC).", "r²SCAN+rVV10 relaxation of a slab, 5 runs (48 to 114 atoms): 62 to 332 s each on 16 vCPUs (AMD EPYC).", "r²SCAN+rVV10 levels of a slab (114 atoms): 95 s on 16 vCPUs (AMD EPYC)."]}